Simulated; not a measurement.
{"property": "binding of a point defect to a dislocation", "host": "Si", "host_structure": "diamond-cubic", "dislocation": "perfect screw dislocation", "burgers_vector": "1/2⟨110⟩, 3.85 Å long", "line": "⟨110⟩", "form": "glide set, reconstructed with a double period, which in r²SCAN lies 0.08 eV/Å above the lowest form found", "defect": "interstitial S", "series": ["Interstitials at the perfect screw dislocation (glide set) in Si, by defect", "Interstitial S at the dislocations of Si, by dislocation", "Interstitial S at the perfect screw dislocation (glide set) in diamond-cubic elements, by host"], "definition": "The defect's energy in the perfect crystal less that at its best place found at the core, each over the same cell without it, so that a positive value means attraction. The defect is defined by the atoms added and removed, and may take any shape. The main value has the Fermi level at the middle of each method's own gap, and on each side the charge that HSE06 makes stable there, among those found. The cores' own bands keep their filling.", "cell": "A periodic cell of 576 atoms, 15.4 Å long along the line, has two straight dislocations of opposite sign. Each lies 19 Å from the nearest other, and the cell was strained to cancel its mean stress, except along the line. They were begun undissociated, and the cell is too small for widely split partials. One dislocation takes the defect.", "method": "Plane-wave PAW DFT in our DFT code, at 0 K, with no vibrations or spin–orbit coupling. Every run has a cutoff of 330 eV (the middle of its fade, and below the program's default for many elements) and Gaussian smearing of 0.01 eV. r²SCAN relaxed the structures, at its own lattice. The values in HSE06 and a dielectric-dependent r²SCAN hybrid (8.5% exact exchange, which is 1/ε∞ in r²SCAN) are single points on those. Each supercell's energy follows our DFT code's search for lower electronic states, magnetic ones included. The reference is a perfect supercell of 576 atoms with the same length along the line. Forces are under 0.02 eV/Å, at the k-point (¼, ¼, ¼). Charged cells have Kumagai and Oba's correction, with r²SCAN's static permittivity (a mean of 11.7), and the two cells are aligned by the potential at the atoms farthest from the cores. A charge counts only where our own test finds its carriers bound to the defect, and not spread through the cell or along a core. A carrier that only a hybrid's own relaxation would trap is missed.", "search": "At the core the learned potential PET-MAD made 96 relaxations, from unlike hollows and other places and from random leaps. At each charge of the main search another learned potential relaxed 76 starts. In 16 more in all, the interstitial had changed places with a near atom. DFT relaxed 2 structures: the lowest of those. The perfect crystal was searched likewise, with 6 in DFT.", "known_errors": "This kind of calculation missed its small check against measurements. In Si, r²SCAN binds neutral O 44% and neutral B 90% more strongly than measured, and neutral Au 53% more weakly, though measurements average over sites. A weaker check of sites, mostly against images of nitride alloys, passed with 9 of 10: in eight cases in GaN, AlN and diamond (four from one experiment) r²SCAN puts the solute on the observed side of the core, as its size alone would, and in GaN it picks the dislocation that gathers more Al, but not the one that gathers more Mg. Binding energies in other hosts, and the charge levels, are unchecked. In 15 repeats, a cell with 1.8 times the atoms changed r²SCAN's binding by 0.025 eV (3%) on average, and by up to 0.08 eV (20%) for a charged dopant in GaAs. In 5, a longer line changed it by 0.016 eV (1%) on average. In 29 random cases, two searches from different seeds, one twice as wide and neither with exchanges of atoms, gave main values within 0.05 eV in 25. For a vacancy and an interstitial in SiC they differed by 0.6 and 0.7 eV (19 and 66%). In 6 cases the energy at some charge differed by over 0.1 eV, so the other charges and the levels are less sure. On 67 bindings in 14 semiconductors, r²SCAN in VASP differed by 0.024 eV (2%) on average, and at most by 0.18 eV (43%), for Cu in InP. That leaves out five in which VASP ended in another spin state, and those in which it gave no value. In 58 tests of r²SCAN, PBEsol and RPBE on small cells, these settings gave forces within 0.5% of those at 600 eV with the default cores.", "charge": {"at_the_core": 0, "in_the_perfect_crystal": 0}, "binding_energy_eV": {"r²SCAN": 2.94, "HSE06": 2.91, "dielectric-dependent r²SCAN hybrid": 3.01}, "agreement": "All find attraction. They span 0.10 eV, or 3% of their mean size.", "by_charge": {"+2": {"r²SCAN at the core": "not calculated", "r²SCAN in the perfect crystal": "3 Si at 2.10–2.27 Å, 0.0 μB, and metastable, as freeing carriers to a band gains 1.01 eV"}, "+1": {"r²SCAN at the core": "not calculated", "r²SCAN in the perfect crystal": "leaves holes in a band"}, "0": {"r²SCAN at the core": "2 Si at 2.16 Å, 0.0 μB", "r²SCAN in the perfect crystal": "2 Si at 2.10 Å, 0.0 μB", "binding_eV": {"r²SCAN": 2.94, "HSE06": 2.91}}}, "charge_levels": {"about": "Transitions between the charges that count, in eV above the perfect crystal's valence edge, so with no shallow, hydrogen-like ones. HSE06 has only the charges that r²SCAN makes stable in or near its gap, at the core or in the crystal. The core's are given only within the window in which the clean core stays neutral, as judged by the clean array's bands and by opening a bond to trap two carriers.", "r²SCAN": {"crystal's_gap": 0.77, "in_the_perfect_crystal": "none found", "window": [0.21, 0.57], "at_the_core": "none found", "binding_eV_with_the_Fermi_level_at_the_window's_ends": [2.94, 2.94]}, "HSE06": {"crystal's_gap": 1.15, "in_the_perfect_crystal": "none found", "window": [0.22, 0.95], "at_the_core": "none found", "binding_eV_with_the_Fermi_level_at_the_window's_ends": [2.91, 2.91]}}, "by_place": {"about": "r²SCAN's binding at each unlike place that it relaxed, with the charge 0 there and in the perfect crystal.", "columns": ["x from the core's middle (Å)", "y", "the clean site's volume (% over the crystal's)", "nearest atoms", "binding (eV)"], "rows": [[-0.1, 0.1, 4.7, "2 Si at 2.16 Å", 2.94], [1.7, 2.2, 1.5, "2 Si at 2.13–2.14 Å", 2.16]]}, "structures_in_r²SCAN": {"about": "Of the main states. Atoms are given in Å from the guest, with z along the line, and at the core y normal to {111}. The crystal's nearest neighbours are 2.36 Å apart. An interstitial's clean site is the six nearest atoms of the clean cell. A Löwdin charge depends on its basis, and suits only a comparison of the two places.", "clean_core": {"period_ang": 7.7, "in_7.70_ang_of_line": {"rings_of_3_4_5_or_7_atoms": {"5": 4, "7": 8}, "atoms_without_their_four_usual_neighbours": {}}, "shortest_and_longest_bonds_ang": {"Si–Si": [2.29, 2.52]}, "least_and_greatest_bond_angle_deg": [92, 126]}, "at_the_core": {"ang_from_the_core's_middle": 0.1, "clean_site's_Voronoi_volume_percent_over_the_crystal's": 4.7, "electron's_potential_energy_at_the_clean_site_over_the_far_atoms'_eV": -0.14, "nearest_atoms": "2 Si at 2.16 Å", "host_atoms_that_moved_over_0.3_bonds": 0, "Lowdin_charge_e": -0.27, "moment_added_to_the_cell_muB": 0.0, "atoms": ["S 0.00 0.00 0.00", "Si 0.98 -0.63 -1.82", "Si 0.94 -0.69 1.82", "Si -0.70 0.49 2.93", "Si -0.68 0.51 -2.93", "Si -2.63 -0.40 -1.74", "Si -0.53 2.64 1.73", "Si 0.80 -2.99 1.59", "Si 3.07 0.30 -1.60", "Si -2.76 -0.44 2.34", "Si -0.54 2.77 -2.34", "Si -3.71 0.36 0.24", "Si -1.61 3.39 -0.25", "Si 3.02 0.28 2.27", "Si 0.80 -2.92 -2.28", "Si -2.58 -2.72 -1.05", "Si 1.67 3.39 1.05", "Si -1.45 -3.56 1.01", "Si 2.83 2.61 -1.01", "Si 4.15 -0.52 0.30", "Si 1.94 -3.71 -0.31"]}, "in_the_perfect_crystal": {"nearest_atoms": "2 Si at 2.10 Å", "host_atoms_that_moved_over_0.3_bonds": 0, "Lowdin_charge_e": -0.22, "moment_added_to_the_cell_muB": 0.0, "relaxation_volume_from_the_cell's_pressure_ang3": 18.8, "atoms": ["S 0.00 0.00 0.00", "Si 0.86 1.85 0.49", "Si 0.85 -1.85 0.51", "Si -0.31 2.25 -1.52", "Si -1.47 -2.25 0.50", "Si -2.48 -1.20 -1.41", "Si -2.46 1.20 -1.44", "Si 2.01 -2.15 -1.49", "Si -0.29 2.14 2.50", "Si 0.83 -1.17 -3.30", "Si -2.44 1.17 2.37", "Si 0.84 1.21 -3.32", "Si -2.45 -1.21 2.39", "Si 3.16 2.05 0.48", "Si 1.99 -2.05 2.51", "Si -3.59 1.98 0.48", "Si -1.38 -1.98 -3.35"]}}, "run_times": ["r²SCAN relaxation of the host alone in the dipole's cell, with a search for lower electronic states, in our DFT code (576 atoms): 301 s on 32 vCPUs (AMD EPYC).", "a search of a defect's sites and shapes, with the learned potential PET-MAD, 2 runs (576 atoms): 407 to 429 s each on 16 vCPUs (AMD EPYC, Intel Xeon).", "r²SCAN relaxation of the defect in the dipole's cell, with a search for lower electronic states, in our DFT code, 2 runs (577 atoms): 27 s each on one H100.", "relaxations with a learned potential, and not DFT, 9 runs (577 atoms): 3 to 21 s each on one shared H100.", "HSE06 single point of the defect in the dipole's cell, with a search for lower electronic states, in our DFT code (577 atoms): 49 s on one H100.", "HSE06 single point of the host alone in the dipole's cell, with a search for lower electronic states, in our DFT code (576 atoms): 44 s on one H200.", "r²SCAN relaxation of carriers that the clean core traps, in the dipole's cell, with a search for lower electronic states, in our DFT code, 2 runs (576 atoms): 362 to 719 s each on 32 vCPUs (AMD EPYC).", "dielectric-dependent r²SCAN hybrid single point of the defect in the dipole's cell, with a search for lower electronic states, in our DFT code (577 atoms): 60 s on one H100.", "dielectric-dependent r²SCAN hybrid single point of the host alone in the dipole's cell, with a search for lower electronic states, in our DFT code (576 atoms): 59 s on one H200.", "r²SCAN relaxation of the host alone in the perfect supercell, with a search for lower electronic states, in our DFT code (576 atoms): 321 s on 32 vCPUs (AMD EPYC).", "r²SCAN relaxation of the defect in the perfect supercell, with a search for lower electronic states, in our DFT code, 6 runs (577 atoms): 330 to 1,102 s each on 32 vCPUs (AMD EPYC).", "HSE06 single point of the defect in the perfect supercell, with a search for lower electronic states, in our DFT code (577 atoms): 52 s on one H100.", "HSE06 single point of the host alone in the perfect supercell, with a search for lower electronic states, in our DFT code (576 atoms): 47 s on one H100.", "dielectric-dependent r²SCAN hybrid single point of the defect in the perfect supercell, with a search for lower electronic states, in our DFT code (577 atoms): 57 s on one H200.", "dielectric-dependent r²SCAN hybrid single point of the host alone in the perfect supercell, with a search for lower electronic states, in our DFT code (576 atoms): 56 s on one H200."]}